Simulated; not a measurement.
{"formula": "TlAgSbBr5", "space_group": "C2/c", "property": "Mössbauer parameters", "of": {"nucleus": "121Sb"}, "method": {"name": "r²SCAN+rVV10", "program": "dft", "known_error": "In our tests its isomer shifts missed 16 measured ones by 0.5 mm/s on average, and its quadrupole couplings missed 83 measured ones of various elements, three of them Sb's, by 10% in the median."}, "notes": ["The parameters are for atoms at rest. Velocities are for the γ ray of 37.13 keV. The coupling is eQVzz, for the ground level's tabulated quadrupole moment Q of −543 mb (Stone, IAEA, INDC(NDS)-0833, 2021).", "The isomer shift is against InSb, from the density at the nucleus by a straight line that is fitted to the measured shifts of 16 sites. In our tests that line put InSb itself at +0.47 mm/s, and not at zero. How well it ranks similar crystals hasn't been tested.", "Spin–orbit coupling is left out, which can move the gradients at and beside Tl and Sb. In our tests it moved some heavy elements' by next to nothing, and Bi's in Bi₂Se₃ by over half.", "Where the asymmetry is near 1, the signs and Vzz's axis say little.", "The remaining notes are on the crystal's structure and ground state.", "r²SCAN+rVV10 puts Cu's and Ag's filled d levels too high, so such a compound's gap is typically 1 to 2 eV too narrow, and can close.", "With spin–orbit coupling a gap in r²SCAN+rVV10 is usually too narrow, so it needn't be nearer the real one than the gap without."], "caution": "The crystal's structure or ground state is in some doubt; see the notes after the results.", "values": {"sites": {"Sb": {"isomer_shift_mm_per_s": -9.6, "quadrupole_coupling_mm_per_s": -2.55, "Vzz_1e21_V_per_m2": 5.82, "asymmetry": 0.93, "Vzz_axis": "towards a neighbouring Br"}}}, "structure": {"cell": {"a": 8.804, "b": 12.2, "c": 10.072, "beta": 106.76}, "sites": [["Tl", "4e", 0, 0.3799, 0.25], ["Ag", "4e", 0, 0.6578, 0.25], ["Sb", "4a", 0, 0, 0], ["Br", "4e", 0, 0.103, 0.25], ["Br", "8f", 0.1351, 0.1968, 0.6164], ["Br", "8f", 0.1914, 0.4237, 0.984]], "relaxed_in": "r²SCAN+rVV10", "starting_structure": "a calculated one from the Alexandria database"}, "ground_state": {"method": "r²SCAN+rVV10", "program": "dft", "energy_above_hull_meV_per_atom": 58, "magnetic_order": "none"}, "notes_on_the_results": {"notes": ["By Löwdin's projections, Sb's valence shell holds 1.97 s and 2.11 p electrons, of which the p orbital along the axis of Vzz holds 0.68 electrons, and the two across it 0.72 each on average. These counts move charge from anions to cations, so they compare only between sites with like neighbours, and to about 0.03 electron. In our tests an imbalance of under 0.2 electron followed the gradient poorly. In a few test crystals an s electron was worth about −19 mm/s of shift, and a p electron +1.", "The remaining notes are on the crystal's structure and ground state.", "The crystal's relaxation moved far from the starting structure."]}, "run_times": {"this_property": ["r²SCAN+rVV10 single point with electric field gradients (16 atoms, 84 k-points): 27 s on 16 vCPUs (Intel Xeon).", "r²SCAN+rVV10 single point (16 atoms, 84 k-points): 23 s on 16 vCPUs (Intel Xeon).", "Together these used 13 vCPU-minutes."]}}